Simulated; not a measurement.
{"formula": "YCo2Ni", "space_group": "R-3m", "property": "magnetic moments under pressure", "method": {"name": "r²SCAN, from cells of slightly less and more volume with the shape and atoms relaxed, at 0 K", "program": "dft", "known_error": "In our tests of r²SCAN on three strongly magnetic metals, the net moment's fall with pressure was within 12% of the measured one in two of them, but three times too small in YFe₂, and in 29 crystals whose d ln m/d ln V was 1 or more, another meta-GGA found no magnetic order in half, and typically differed by a factor of two in the rest."}, "notes": ["The remaining notes are on the crystal's structure and ground state.", "r²SCAN puts the magnetic metals Cr, Fe and Co too low in energy beside many of their compounds, so one that has been made can seem unstable, most of all where that element is among its competing phases.", "r²SCAN can give a metal moments that are too large, or that the real one lacks, and can choose the wrong order."], "structure": {"cell": {"a": 4.881, "c": 25.151}, "sites": [["Y", "3a", 0, 0, 0], ["Y", "6c", 0, 0, 0.1393], ["Co", "18h", 0.1667, 0.8333, 0.2531], ["Ni", "3b", 0, 0, 0.5], ["Ni", "6c", 0, 0, 0.3332]], "relaxed_in": "r²SCAN", "starting_structure": "a calculated one from the Open Quantum Materials Database"}, "values": {"log_moment_slope_with_log_volume": 0.98, "hydrostatic_bulk_modulus_GPa": 129}, "ground_state": {"method": "r²SCAN", "program": "dft", "energy_above_hull_meV_per_atom": 32, "magnetic_order": "antiferromagnetic"}, "notes_on_the_results": {"notes": ["With 2% less and more volume (steps of 0.02 in ln V), and the shape and atoms relaxed, in the same magnetic order, the pressure changes by +2.70 and −2.46 GPa, which is a bulk modulus of 129 GPa. Each 1% of volume changes a by 0.30% and c by 0.39%.", "The integral of the spin density's size, which is 1.02 μB per atom, changes by −1.99% when squeezed and by +1.92% when stretched, so d ln m/d ln V is 0.98."]}, "run_times": {"this_property": ["r²SCAN relaxation in a fixed cell, 5 runs (12 atoms, 500 k-points, spin-polarised): from 18 s (1 step) to 90 s (3 steps) on 16 vCPUs, summing to 4.8 min."]}}